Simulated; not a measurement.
{"formula": "P2N6H10S", "space_group": "P2_1/c", "property": "point defect", "of": {"defect": "N vacancy", "site_is_one_of": [["N", "4e", 0.0125, 0.5631, 0.2424], ["N", "4e", 0.0803, 0.2203, 0.0761], ["N", "4e", 0.1689, 0.6159, 0.6813], ["N", "4e", 0.2995, 0.5895, 0.1267], ["N", "4e", 0.339, 0.6026, 0.523], ["N", "4e", 0.4389, 0.6881, 0.8076]]}, "method": {"name": "DD-RSH-CAM supercell at one k-point, with the atoms held where r²SCAN+rVV10 left them after a search in PBEsol, and corrected for its size", "program": "VASP 6.6.1, with our DFT code for the band gap and the permittivities, and pydefect 0.10.1 for the correction", "known_error": "Seven anion vacancies' levels were 0.2 eV from measured ones on average."}, "notes": ["Charges from +3 to −1 were calculated, in a supercell of 152 atoms whose images lie 11.7 Å apart. There, at one mean-value k-point, away from Γ, VASP relaxed 15 defect structures with PBEsol, and then, with r²SCAN+rVV10, the best at each charge that the defect held. A relaxation stops, often at its first step in the second functional, once it is predicted to gain under 4 meV more in the first or 8 meV in the second, and that gain is counted. One that runs out of steps may have up to 50 meV left. The size correction (after Kumagai and Oba) uses a static permittivity of 4.4 to 6.3 by axis. Of the six sites that N has, only three were calculated.", "VASP then ran DD-RSH-CAM on four of the defect's structures and on the perfect cell, with the atoms held. Those are the states that were stable in r²SCAN or might become so, and the hybrid hasn't tested any other charge. The valence-band top is the perfect cell's highest level, moved by r²SCAN's step from its k-point to the true top, and the gap of 7.3 eV is DD-RSH-CAM's by our DFT code. DD-RSH-CAM's share of exact exchange falls from 100% at short range to 33% at long range, which is the inverse of the crystal's electronic permittivity, and is half way between at 0.4 Å.", "Only the nearest neighbours are listed, so longer bonds may be left out.", "The remaining notes are on the crystal's structure and ground state.", "In a crystal of molecules, the gap in r²SCAN+rVV10 was typically 35 to 45% narrower than by G₀W₀ in our tests."], "caution": "Some of these results are doubtful; see the notes after them.", "structure": {"cell": {"a": 9.954, "b": 7.555, "c": 9.862, "beta": 107.38}, "sites": [["P", "4e", 0.1345, 0.0851, 0.2152], ["P", "4e", 0.3074, 0.6985, 0.6583], ["N", "4e", 0.0125, 0.5631, 0.2424], ["N", "4e", 0.0803, 0.2203, 0.0761], ["N", "4e", 0.1689, 0.6159, 0.6813], ["N", "4e", 0.2995, 0.5895, 0.1267], ["N", "4e", 0.339, 0.6026, 0.523], ["N", "4e", 0.4389, 0.6881, 0.8076], ["H", "4e", -0.0053, 0.1758, -0.0031], ["H", "4e", 0.0186, 0.0389, 0.6769], ["H", "4e", 0.0581, 0.6766, 0.2208], ["H", "4e", 0.1569, 0.242, 0.5329], ["H", "4e", 0.2691, 0.542, 0.0261], ["H", "4e", 0.263, 0.5242, 0.4601], ["H", "4e", 0.2971, 0.4998, 0.2027], ["H", "4e", 0.3993, 0.6631, 0.4693], ["H", "4e", 0.4516, 0.5649, 0.8517], ["H", "4e", 0.4687, 0.2347, 0.7032], ["S", "4e", 0.2975, 0.2078, 0.3538]], "relaxed_in": "r²SCAN+rVV10", "starting_structure": "a calculated one from the Materials Project"}, "values": {"host_band_gap_eV": 7.3, "stable_charges": [1, -1], "further_charges_may_be_stable": true, "transition_levels": [{"charges": "+1/-1", "above_valence_band_eV": 3.87, "below_conduction_band_eV": 3.44}]}, "ground_state": {"method": "r²SCAN+rVV10", "program": "our DFT code", "energy_above_hull_meV_per_atom": 0, "magnetic_order": "none"}, "notes_on_the_results": {"notes": ["As the Fermi level rises through the gap, the defect's charge goes from +1 to −1. (+1/−1) lies 3.87 eV above the valence-band top and 3.44 eV below the conduction-band bottom. It takes more than one electron at once (negative U), and there the charge 0 lies 0.22 eV higher.", "Counting from the valence-band top, the study from r²SCAN+rVV10's energies, in HSE06's gap of 5.7 eV, has (+1/0) unsettled at 2.32 eV; (0/−1) at 3.08 eV. That puts (0/−1) 2.57 eV below HSE06's conduction-band bottom. That study's energy at a charge of 0 isn't plain r²SCAN's, whose self-interaction tends to spread a carrier. The trapped hole's energy is taken from its orbital, as calculated in the same structure without that carrier.", "At a charge of +1, one H atom nearby moves 1.3 Å towards the site, and then has 1 N at 1.02 Å, while one other H atom moves 0.8 Å towards the site. At a charge of −1, its 2 nearest P (at first 1.60 Å away) move by up to 0.2 Å outwards and 0.1 Å inwards.", "At a charge of −1, DD-RSH-CAM leaves a force of 1.0 eV/Å, net of any in the perfect cell, on an atom, so that state might gain up to some tenths of an eV by relaxing. With self-interaction taken out, the study in r²SCAN traps a hole 3.08 eV from the valence-band top, at a charge of 0. Methods can differ by half an eV or more on such a carrier, even on one structure.", "It didn't settle on every site, so a lower one may have been missed.", "The study in r²SCAN has these doubts, which the hybrid hasn't tested. With the Fermi level at the valence-band top, S on N's site and a distant vacancy of S together cost 0.7 eV less, so there this vacancy may turn into such a pair."]}, "run_times": {"this_property": ["Our DFT code, r²SCAN DFPT permittivity and Born charges with their ground state (76 atoms, 18 k-points, further k-points of its own for the field's response): 58 s on 16 vCPUs (Intel Xeon).", "Our DFT code, RPA@r²SCAN dielectric matrix at one q-point with its ground state (76 atoms, 1 k-point, 2,953 empty bands, 100 eV screening cutoff): 2.7 min on 16 vCPUs (Intel Xeon).", "Our DFT code, DD-RSH-CAM single point (76 atoms, 8 k-points): 2.1 min on 32 vCPUs (Intel Xeon).", "Our DFT code, r²SCAN single point, 2 runs (76 atoms): 9 s (18 k-points) and 29 s (60 k-points) on 16 vCPUs (Intel Xeon).", "Our DFT code, r²SCAN single point with band energies, 3 runs (76 atoms): from 8 s (18 k-points, bands at 5 k-points) to 42 s (18 k-points, bands at 68 k-points) on 16 vCPUs, summing to 73 s.", "Our DFT code, HSE06 single point (76 atoms, 8 k-points): 89 s on 32 vCPUs (Intel Xeon).", "Our DFT code, r²SCAN DFPT Γ-point phonons, permittivity and Born charges with their ground state (76 atoms, 18 k-points, further k-points of its own for the field's response): 4.8 min on 16 vCPUs (Intel Xeon).", "pydefect, finite-size charge corrections, 26 runs: 1 to 7 s each on 4 vCPUs, summing to 68 s.", "Its runs, timed or not, include those on the perfect crystal, and the semilocal search for the defect's structures."]}}